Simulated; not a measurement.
{"subject": "Segregation of P to the coincidence interface of Cu(111) with C-terminated 3C-SiC(-1-1-1)", "series": ["Guests at the coincidence interface of Cu(111) with C-terminated 3C-SiC(-1-1-1), in which the guest changes", "P at the interfaces of Cu (fcc), in which the other material or the faces that meet changes"], "method": "Plane-wave PAW r²SCAN, at a cutoff of 450 eV, with no spin–orbit coupling, zero-point energy or entropy. The periodic cell has 163 sites and one guest for every 0.72 nm² of the interface, 9.1 Å from its images. Its size is fixed, and its second interface, whose atoms are held, is 14.4 Å away across the Cu. The learned potential PET-MAD proposed forms at the interface from 68 starts. r²SCAN relaxed 8 of those forms, mostly the likeliest to be lowest. The perfect crystal, in a cell of 108 sites, was searched likewise. The starts had the guest both on sites and in holes, and an atom that it replaces goes to the perfect crystal. A guest beside a vacancy wasn't tried, and a large one may lie lower there. Nor was it tried on the sites of the SiC or inside that, where it may lie lower. Relaxations ran to 0.015 eV/Å, looser than the program's default, on 6 k-points with a Gaussian smearing of 0.25 eV. Each energy is a single point on 34 k-points, at a smearing of 0.15 eV, with a search for lower electronic states, extrapolated to no smearing. In those the program solves a few k-points and interpolates to the rest, which isn't its default, and the search's trials take a coarser mesh. The other cells' meshes are about as dense. The other methods are such single points on r²SCAN's lowest structures, scaled to their own volume of Cu: PBEsol (390 eV, lengths × 0.9964) and RPBE (390 eV, lengths × 1.0269). Neighbours are an element's atoms up to 1.25 times as far as its nearest. A segregation energy is a form's energy less that of the guest's lowest form in the perfect crystal, so a negative one means that the interface binds it. Whether the guest would dissolve or precipitate isn't tested.", "known_errors": "In our tests on 6 cases at interfaces, twice the area moved the lowest segregation energy by 0.04 eV on average (8% of the mean size, and at most 0.11 eV), and the change in the work of separation by 0.07 eV on average (8% of the mean size, and at most 0.18 eV). Harder searches on other potentials found a form over 0.05 eV lower, in the bulk or at the interface, in none of 20 random cases, and on the faces in 4 of 20. None of those tests had a compound wire or SiO2. ", "lab_check": "Too few measurements could be compared to pass or fail our segregation energies at interfaces. Against the only one, a loosely measured enthalpy at Al's interface with Al₂O₃, r²SCAN bound the guest too weakly, by 57% of the measured size.", "clean_interface": {"method": "r²SCAN", "surface_cells_of_wire_and_partner": [13, 9], "angle_between_their_shortest_lattice_vectors_deg": 13.9, "wire_strain_percent": 0, "partner_principal_strains_percent": [-1.4, -1.4], "wire_thickness_A": 14.4, "partner_thickness_A": 10.3, "wire_atoms_in_a_full_layer": 13, "wire_atoms_added_at_the_interface": 0, "wires_outer_layers": [{"atoms": 13, "spacing_from_the_partners_first_layer_A": 1.86}], "pairs_across_the_interface": {"Cu-C": {"shortest_A": 1.98, "within_2.5_A": {"pairs_per_nm2": 26.4, "mean_A": 2.25}}, "Cu-Si": {"shortest_A": 2.51, "within_2.92_A": {"pairs_per_nm2": 16.7, "mean_A": 2.69}}}, "work_of_separation_J_m2": 3.07, "work_of_parting_one_layer_within_the_wire_J_m2": 3.39, "found_by": "learned potentials' searches over translations and the number of the wire's atoms, with the lowest forms relaxed in r²SCAN. The orientation and termination were chosen, and the interface was kept sharp."}, "in_the_perfect_crystal": [{"form": "in place of Cu", "r²SCAN": {"site_without_the_guest": {"neighbours": "12 Cu at a mean 2.53 Å", "Voronoi_volume_A3": 11.4}, "guest_to_neighbours_A": {"Cu": [2.53, 2.53, 2.53, 2.53, 2.53, 2.53, 2.53, 2.53, 2.53, 2.53, 2.53, 2.53]}, "guest_Voronoi_volume_A3": 11.4, "largest_move_of_the_host_A": 0.03, "guest_Bader_charge_e": -0.57}}], "at_the_interface": [{"form": "in place of Cu, 1.0 Å from the plane (the tightest site)", "such_places_per_nm2": 1.39, "r²SCAN": {"site_without_the_guest": {"neighbours": "1 C at a mean 1.98 Å and 9 Cu at a mean 2.53 Å", "Voronoi_volume_A3": 11.2}, "guest_to_neighbours_A": {"C": [1.85], "Cu": [2.51, 2.51, 2.51, 2.55, 2.55, 2.55, 2.6, 2.61, 2.61]}, "guest_Voronoi_volume_A3": 11.2, "largest_move_of_the_host_A": 0.05, "guest_Bader_charge_e": 0.0, "segregation_energy_eV": -0.86}}, {"form": "in place of Cu, 1.0 Å from the plane", "such_places_per_nm2": 4.17, "r²SCAN": {"site_without_the_guest": {"neighbours": "1 C at a mean 2.04 Å, 9 Cu at a mean 2.53 Å and 2 Si at a mean 2.98 Å", "Voronoi_volume_A3": 11.3}, "guest_off_that_site_A": 0.5, "guest_to_neighbours_A": {"C": [1.86], "Cu": [2.39, 2.45, 2.47, 2.52, 2.57, 2.58, 2.6, 2.72, 2.8]}, "guest_Voronoi_volume_A3": 11.2, "largest_move_of_the_host_A": 0.48, "guest_Bader_charge_e": 0.0, "segregation_energy_eV": -0.6}}, {"form": "in place of Cu, 1.0 Å from the plane", "such_places_per_nm2": 4.17, "r²SCAN": {"site_without_the_guest": {"neighbours": "1 C at a mean 2.04 Å and 9 Cu at a mean 2.53 Å", "Voronoi_volume_A3": 11.3}, "guest_off_that_site_A": 0.46, "guest_to_neighbours_A": {"C": [1.86], "Cu": [2.43, 2.45, 2.46, 2.49, 2.55, 2.6, 2.64, 2.7, 2.76]}, "guest_Voronoi_volume_A3": 11.2, "largest_move_of_the_host_A": 0.45, "guest_Bader_charge_e": 0.0, "segregation_energy_eV": -0.59}}, {"form": "in place of Cu, 3.0 Å from the plane", "such_places_per_nm2": 4.17, "r²SCAN": {"site_without_the_guest": {"neighbours": "12 Cu at a mean 2.52 Å", "Voronoi_volume_A3": 11.4}, "guest_to_neighbours_A": {"Cu": [2.41, 2.42, 2.47, 2.5, 2.51, 2.53, 2.54, 2.55, 2.57, 2.57, 2.61, 2.61]}, "guest_Voronoi_volume_A3": 11.3, "largest_move_of_the_host_A": 0.12, "guest_Bader_charge_e": -0.59, "segregation_energy_eV": -0.12}}, {"form": "in place of Cu, 3.0 Å from the plane", "such_places_per_nm2": 4.17, "r²SCAN": {"site_without_the_guest": {"neighbours": "12 Cu at a mean 2.54 Å", "Voronoi_volume_A3": 11.5}, "guest_to_neighbours_A": {"Cu": [2.48, 2.48, 2.48, 2.5, 2.51, 2.51, 2.52, 2.55, 2.56, 2.56, 2.59, 2.65]}, "guest_Voronoi_volume_A3": 11.5, "largest_move_of_the_host_A": 0.07, "guest_Bader_charge_e": -0.57, "segregation_energy_eV": -0.05}}, {"form": "in place of Cu, 3.0 Å from the plane", "such_places_per_nm2": 4.17, "r²SCAN": {"site_without_the_guest": {"neighbours": "12 Cu at a mean 2.53 Å", "Voronoi_volume_A3": 11.4}, "guest_to_neighbours_A": {"Cu": [2.39, 2.47, 2.49, 2.5, 2.51, 2.51, 2.53, 2.54, 2.56, 2.57, 2.6, 2.64]}, "guest_Voronoi_volume_A3": 11.3, "largest_move_of_the_host_A": 0.14, "guest_Bader_charge_e": -0.57, "segregation_energy_eV": -0.04}}, {"form": "in place of Cu, 3.0 Å from the plane (the roomiest site)", "such_places_per_nm2": 4.17, "r²SCAN": {"site_without_the_guest": {"neighbours": "12 Cu at a mean 2.53 Å", "Voronoi_volume_A3": 11.5}, "guest_to_neighbours_A": {"Cu": [2.41, 2.48, 2.49, 2.51, 2.51, 2.51, 2.53, 2.55, 2.55, 2.6, 2.62, 2.62]}, "guest_Voronoi_volume_A3": 11.4, "largest_move_of_the_host_A": 0.15, "guest_Bader_charge_e": -0.56, "segregation_energy_eV": 0.0}}], "lowest_form": {"segregation_energy_eV": {"r²SCAN": -0.86, "PBEsol": -0.82, "RPBE": -0.76}, "agreement": "The methods agree on the sign. In r²SCAN, PBEsol and RPBE the interface binds the guest. They span 0.10 eV, or 12% of the largest."}, "cohesion": {"method": "The cell is parted between its two materials by 13 Å of vacuum, with a dipole correction, and relaxed. The change in the work of separation is the guest's energy on the faces less that in its lowest form at the interface (Rice and Wang's measure), so a positive one strengthens it and a negative one embrittles it. This is ideal brittle parting, with no plasticity, and it matters only as far as the guest gathers there. r²SCAN relaxed 4 of the potential's forms on the faces. The two materials stay joined at the cell's second interface.", "lab_check": "This sort missed its lab check, of the sign of a guest's effect on adhesion. With the guest in the lowest form that counted on either face, r²SCAN (in some cases r²SCAN+rVV10) had the right sign in 12 of 13 cases where it lowers a measured adhesion, and in 6 of 11 where it raises one (3 of 11 before we found values on oxides' faces unsound, and stopped counting them). With the guest kept on the wire's face those were 9 of 13 and 9 of 11. Most of the measurements are loose, and a bare face can be far more reactive than a real one.", "doubts": ["Some of these results are doubtful; see the notes after them."], "with_the_guest_on_the_face_of_the_wire": {"form": "in place of Cu, in the outermost plane of the face of Cu", "r²SCAN": {"site_without_the_guest": {"neighbours": "9 Cu at a mean 2.52 Å"}, "guest_to_neighbours_A": {"Cu": [2.5, 2.51, 2.51, 2.51, 2.51, 2.51, 2.52, 2.52, 2.52]}, "largest_move_of_the_host_A": 0.06, "guest_Bader_charge_e": -0.62, "change_in_work_function_eV": -0.09, "segregation_energy_eV": -1.01}, "change_in_work_of_separation_eV_per_guest": {"r²SCAN": -0.14, "PBEsol": -0.06, "RPBE": -0.03}, "at_this_coverage": {"r²SCAN": {"J_m2": -0.03, "percent_of_the_clean_work": -1.0}}, "agreement": "In r²SCAN and PBEsol it lowers the work of this parting, which isn't the easiest. In RPBE the value is within 0.05 eV of zero. They span 0.11 eV, or 79% of the largest."}, "with_the_guest_on_the_face_of_the_other_material": {"form": "added, 1.4 Å beyond the outermost plane of the face of SiC", "r²SCAN": {"guest_to_neighbours_A": {"C": [2.01, 2.01, 2.01], "Si": [2.23]}, "largest_move_of_the_host_A": 0.42, "guest_Bader_charge_e": 0.86, "change_in_work_function_eV": -0.15, "segregation_energy_eV": -1.73}, "change_in_work_of_separation_eV_per_guest": {"r²SCAN": -0.87, "PBEsol": -1.6, "RPBE": -0.86}, "at_this_coverage": {"r²SCAN": {"J_m2": -0.19, "percent_of_the_clean_work": -6.3}}, "agreement": "The methods agree on the sign. In r²SCAN, PBEsol and RPBE it lowers the work of separation of the interface. They span 0.74 eV, or 46% of the largest."}, "notes_on_the_results": {"doubts": ["In r²SCAN, PBEsol and RPBE, on the faces, the cell without the guest is magnetic, and the guest can change its moments."]}}, "structure": {"about": "The lowest form at the interface, relaxed in r²SCAN, in Å, from the guest outwards. The interface is normal to z.", "cell": [[8.849, 2.189, 0.0], [-6.32, 6.568, 0.0], [0.0, 0.0, 24.694]], "atoms": "P 0.00 0.00 0.00; C -0.01 0.00 1.85; Cu -2.50 -0.12 -0.12; Cu 1.36 -2.11 -0.12; Cu 1.15 2.23 -0.12; Cu -1.15 -2.27 -0.12; Cu -1.39 2.14 -0.12; Cu 2.55 0.14 -0.12; Cu -1.28 0.73 -2.15; Cu 0.02 -1.47 -2.15; Cu 1.27 0.75 -2.15; Si 1.71 -0.48 2.42; Si -0.45 1.73 2.42; Si -1.28 -1.24 2.42; C 2.11 -2.17 1.79; C 0.82 2.92 1.79; C -2.95 -0.74 1.79; C 2.95 0.74 1.79; C -0.84 -2.93 1.79; C -2.13 2.19 1.79; Cu -2.51 -1.50 -2.18; Cu -0.04 2.93 -2.18; Cu 2.56 -1.43 -2.18; Si 2.51 2.44 2.38; Si 0.85 -3.40 2.38; Si -3.38 0.96 2.38; Cu 3.80 -2.13 -0.06; Cu -3.81 2.18 -0.02; Cu -3.78 0.73 -2.13; Cu 1.27 -3.65 -2.13; Cu 2.53 2.92 -2.13; Cu -1.25 -0.73 -4.21; Cu 1.26 -0.72 -4.21; Cu 0.00 1.45 -4.21; Cu -1.26 -3.70 -2.14; Cu -2.56 2.95 -2.14; Cu 3.84 0.76 -2.14; C 1.68 -0.48 4.31; C -0.43 1.70 4.31; C -1.27 -1.22 4.31; Cu -5.05 0.03 -0.02; Cu 5.11 -0.03 -0.06; Cu -2.53 1.47 -4.20; Cu 0.00 -2.93 -4.20; Cu 2.54 1.46 -4.20; Si 4.62 0.24 2.39; Si 3.79 -2.68 2.39; Si 1.26 1.22 4.93; Si 0.42 -1.71 4.93; Si -1.70 0.49 4.93; C 5.05 -1.46 1.73; C 2.52 2.44 4.29; C 0.84 -3.41 4.29; C -3.38 0.97 4.29; C -5.06 1.46 1.74; Cu 5.06 -1.46 -2.13; Cu -3.77 -0.72 -4.22; Cu 1.27 3.63 -4.22; Cu 2.52 -2.91 -4.22; Cu -2.52 -2.93 -4.22; Cu -1.28 3.66 -4.22; Cu 3.81 -0.72 -4.22; Si 3.37 -0.97 4.93; Si -0.85 3.41 4.93; Si -2.54 -2.43 4.93; Cu 0.00 0.00 -6.29; C 3.79 -2.67 4.30; C 4.63 0.24 4.30; Cu 6.28 -2.21 -0.06; Cu -6.30 2.18 -0.03; Cu -5.05 1.46 -4.20; Cu 1.25 -2.19 -6.27; Cu 1.27 2.18 -6.27; Cu -2.52 0.01 -6.27; Cu -1.26 2.19 -6.27; Cu 2.53 0.00 -6.27; Cu -1.26 -2.19 -6.27; Si -3.80 2.67 4.92; Si -4.65 -0.24 4.92; C 1.26 1.22 6.82; C 0.41 -1.70 6.82; C -1.70 0.49 6.82; Si 6.74 -1.94 2.39; Si -0.01 0.00 7.44; Cu -3.80 2.19 -6.27; Cu 3.78 -2.18 -6.28; C 3.36 -0.98 6.82; C -0.85 3.41 6.82; C -2.54 -2.43 6.82; Si 2.94 0.73 7.45; Si 2.10 -2.20 7.45; Si -0.85 -2.91 7.45; Si 0.84 2.92 7.45; Si -2.11 2.19 7.45; Cu -5.05 0.00 -6.27; Si -2.96 -0.72 7.45; Cu 5.06 0.00 -6.28; C 6.73 -1.94 4.30; C -3.80 2.67 6.82; C -4.65 -0.24 6.82; Cu 1.26 0.72 -8.36; Cu -0.01 -1.46 -8.36; Cu -1.26 0.74 -8.36; Si -6.75 1.95 4.92; Cu 2.51 -1.46 -8.33; Cu 0.01 2.91 -8.33; Cu -2.53 -1.44 -8.33; Si 5.05 -1.46 7.46; Si -5.06 1.46 7.45; Cu -6.32 2.19 -6.27; Cu 1.25 -3.65 -8.32; Cu 2.53 2.91 -8.32; Cu 6.32 -2.20 -6.28; Cu -3.79 0.74 -8.32; Cu 3.79 0.73 -8.33; Cu -1.27 -3.65 -8.33; Cu -2.53 2.92 -8.33; C -0.01 0.00 9.34; C -6.75 1.95 6.82; C 2.93 0.72 9.34; C -0.86 -2.91 9.34; C -2.10 2.19 9.34; C 2.10 -2.20 9.34; C 0.85 2.93 9.34; C -2.97 -0.72 9.34; Cu 5.05 -1.46 -8.32; Si 1.67 -0.51 9.99; Si -0.41 1.71 9.99; Si -1.29 -1.20 9.99; Cu 1.24 -0.74 -10.44; Cu 0.01 1.45 -10.44; Cu -1.27 -0.71 -10.44; Si 2.53 2.43 10.01; Si 0.82 -3.41 10.01; Si -3.38 0.99 10.01; C 5.05 -1.46 9.35; C -5.06 1.46 9.34; Cu 2.53 1.45 -10.40; Cu -0.02 -2.92 -10.40; Cu -2.53 1.48 -10.40; Si 4.62 0.24 10.01; Si 3.79 -2.68 10.01; Cu 3.78 -0.74 -10.37; Cu -1.26 3.65 -10.37; Cu -2.54 -2.90 -10.37; Cu 2.50 -2.93 -10.38; Cu 1.27 3.64 -10.38; Cu -3.80 -0.71 -10.38; Cu -5.06 1.46 -10.38; Cu -0.01 0.00 12.04; Si 6.74 -1.94 10.01; Cu 1.25 -2.22 12.17; Cu 1.29 2.20 12.17; Cu -2.56 0.02 12.17; Cu 2.50 -0.06 12.21; Cu -1.31 -2.14 12.21; Cu -1.21 2.20 12.21; Cu -3.78 2.16 12.21; Cu 3.80 -2.24 12.31; Cu -5.10 0.00 12.21; Cu 4.99 0.01 12.31; Cu -6.32 2.22 12.21; Cu 6.35 -2.15 12.31"}, "run_times": ["relaxations with the learned potential PET-MAD, which propose the guest's sites, 3 runs (108 to 163 atoms): 164 to 523 s each on 16 vCPUs (AMD EPYC).", "r²SCAN relaxation, 16 runs (108 to 164 atoms): 95 to 1,314 s each on 8 vCPUs (AMD EPYC, Intel Xeon).", "r²SCAN single point, with a search for lower electronic states, in the DFT code, 2 runs (108 to 163 atoms): 354 to 511 s each on 16 vCPUs (AMD EPYC).", "r²SCAN single point, with a search for lower electronic states, in the DFT code (108 atoms): 32 s on one H200.", "PBEsol stresses of the perfect crystal, for its lattice, in the DFT code (1 atoms): 4 s on 16 vCPUs (AMD EPYC).", "PBEsol single point, with a search for lower electronic states, in the DFT code, 2 runs (108 atoms): 428 to 1,033 s each on 8 vCPUs (AMD EPYC).", "RPBE stresses of the perfect crystal, for its lattice, in the DFT code (1 atoms): 5 s on 16 vCPUs (AMD EPYC).", "RPBE single point, with a search for lower electronic states, in the DFT code, 2 runs (108 atoms): 426 to 1,519 s each on 8 vCPUs (AMD EPYC, Intel Xeon).", "r²SCAN single point, with a search for lower electronic states, in the DFT code, 10 runs (163 to 164 atoms): 41 to 96 s each on one H100.", "PBEsol single point, with a search for lower electronic states, in the DFT code, 3 runs (163 to 164 atoms): 28 to 64 s each on one H100.", "PBEsol single point, with a search for lower electronic states, in the DFT code (163 atoms): 325 s on 16 vCPUs (AMD EPYC).", "RPBE single point, with a search for lower electronic states, in the DFT code, 3 runs (163 to 164 atoms): 24 to 69 s each on one H100.", "RPBE single point, with a search for lower electronic states, in the DFT code (163 atoms): 305 s on 16 vCPUs (AMD EPYC).", "r²SCAN relaxation (163 atoms): 351 s on 16 vCPUs (AMD EPYC).", "r²SCAN relaxation, 5 runs (163 to 164 atoms): 18 to 29 s each on one H100.", "r²SCAN single point, with a search for lower electronic states, in the DFT code (163 atoms): 907 s on 32 vCPUs (AMD EPYC).", "PBEsol single point, with a search for lower electronic states, in the DFT code (163 atoms): 61 s on one H200.", "RPBE single point, with a search for lower electronic states, in the DFT code (163 atoms): 63 s on one H200."]}